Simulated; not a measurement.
{"formula": "Ba3V2O8", "space_group": "R-3m", "property": "the band gap in LAK, TASK, mTASK or HLE17, semilocal stand-ins for a hybrid", "method": {"name": "a meta-GGA made for gaps, starting from the crystal as relaxed in r²SCAN", "program": "VASP 6.6.1", "settings": {"functional": "LAK"}, "run_in": "LAK", "in_general": "Each meta-GGA is self-consistent on the ground state's structure and magnetic order, without spin–orbit coupling. Against measured gaps, our mean signed errors for s–p semiconductors and for insulators over 4.5 eV were: TASK +0.1 and −0.5 eV, mTASK +0.4 and +0.5, LAK −0.2 and −2.4, HLE17 −0.3 and −1.7, and r²SCAN −0.6 and −2.5. All were low for oxides with empty d shells, and TASK averaged −0.7 in oxides and fluorides. VASP gives the levels, and our own scripts find the band edges. Any check in GPAW calls Libxc through a wrapper of our own for LAK and HLE17, and makes some of its PAW files afresh."}, "structure": {"cell": {"a": 5.79, "c": 21.344}, "sites": [["Ba", "3a", 0, 0, 0], ["Ba", "6c", 0, 0, 0.2051], ["V", "6c", 0, 0, 0.4072], ["O", "6c", 0, 0, 0.3276], ["O", "18h", 0.161, 0.839, 0.5657]], "relaxed_in": "r²SCAN", "starting_structure": "a measured one from the Crystallography Open Database"}, "values": {"band_gap_in_LAK_in_eV": 4.34, "excess_of_the_least_direct_gap_over_the_band_gap_in_LAK_in_eV": 0.16}, "notes_on_the_results": {"notes": ["Band gap in LAK, by VASP, on the structure that r²SCAN gave: 4.34 eV, indirect, from the zone-boundary point k = (0, 0, 1.5) to the zone-boundary point k = (0.5, 0, 0.5). The least direct gap is 4.50 eV, at the zone-boundary point k = (0.5, 0, 0.5). Here k is in the reciprocal axes of the conventional cell.", "Band gap in r²SCAN itself, by our DFT code in the ground state: 4.19 eV, indirect, from the zone-boundary point k = (0, 0, 1.5) to the zone-boundary point k = (0.5, 0, 0.5)."]}, "run_times": {"this_calculation": ["VASP, LAK ground state and band-edge search (13 atoms, 4×4×4 k-mesh): 5.8 min on 16 vCPUs (AMD EPYC)."]}}